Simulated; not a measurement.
{"material": "amorphous Sn₅₂Ga₃₁W₁₇ oxide", "nominal_atomic_percent": {"Ga": 10.28, "O": 66.83, "Sn": 17.25, "W": 5.64}, "how_its_cells_were_made": "The learned potential PET-MAD-S 1.6 cooled 6 melts of about 99 atoms (starting temperature 3200 to 4000 K) at 71 to 87 K/ps, with its pressure corrected to DFT's, to 45% of their starting temperature, and then to 300 K in a few ps. VASP, in r²SCAN+rVV10 without spin, then relaxed each glass's atoms and volume at 0 K. Springs kept the hot anions from pairing. So fast a quench leaves more disorder than a real glass has, and the composition may really crystallise or unmix.", "cell": "Number 2 of 6. One cell's values scatter about the glass's.", "atoms_in_the_cell": {"Ga": 10, "O": 64, "Sn": 17, "W": 5}, "structure": {"method": "A learned potential's quench, last relaxed in r²SCAN+rVV10 by our DFT code.", "cubic_cell_side_angstrom": 10.676, "positions_angstrom": {"Ga": [[1.79, 6.87, 3.73], [7.1, 4.99, 3.85], [5.85, 4.36, 6.82], [4.1, 6.92, 1.35], [5.47, 3.91, 0.86], [1.95, 1.82, 7.8], [1.45, 7.15, 8.89], [5.92, 9.2, 9.82], [8.09, 8.87, 7.41], [8.19, 3.37, 0.35]], "O": [[5.59, 4.8, 5.02], [0.69, 7.57, 5.14], [8.66, 5.69, 4.48], [10.07, 9.36, 1.8], [3.2, 2.72, 4.32], [7.84, 0.46, 2.74], [9.66, 2.81, 10.06], [6.8, 2.49, 1.2], [5.57, 2.49, 6.85], [0.11, 6.82, 2.76], [6.93, 9.54, 6.16], [2.16, 0.02, 1.08], [8.34, 6.9, 0.76], [4.58, 10.1, 10.66], [2.47, 8.78, 3.75], [5.87, 0.49, 4.46], [2.67, 8.13, 1.14], [10.29, 4.29, 6.21], [7.35, 9.47, 0.83], [1.81, 8.96, 9.13], [0.62, 1.18, 8.84], [4.35, 10.57, 6.42], [9.07, 2.24, 7.64], [2.11, 2.57, 0.29], [2.02, 3.62, 8.41], [5.0, 8.32, 2.45], [3.32, 6.16, 2.94], [1.08, 3.23, 2.84], [10.3, 2.0, 4.75], [4.48, 2.96, 10.22], [10.15, 10.24, 10.3], [9.78, 9.58, 4.75], [0.3, 7.41, 10.38], [7.82, 8.36, 3.6], [1.67, 10.49, 6.67], [1.65, 2.64, 6.18], [9.86, 1.42, 1.61], [5.8, 5.8, 8.16], [7.55, 3.16, 3.99], [5.18, 7.3, 5.93], [1.03, 4.87, 0.4], [9.23, 10.24, 7.81], [0.59, 6.14, 7.63], [4.44, 0.9, 2.11], [6.87, 4.53, 10.45], [3.25, 0.88, 8.71], [2.03, 5.2, 4.8], [8.9, 5.74, 9.08], [3.73, 5.12, 6.78], [8.87, 7.48, 6.47], [2.74, 7.8, 6.96], [4.68, 8.46, 8.45], [4.14, 5.22, 0.66], [2.97, 6.16, 9.12], [6.27, 0.18, 8.3], [8.19, 0.79, 10.21], [5.72, 7.41, 0.15], [7.71, 4.35, 6.7], [7.79, 1.15, 5.84], [6.37, 5.9, 2.47], [9.37, 4.3, 1.51], [7.33, 8.27, 8.95], [5.04, 3.55, 2.67], [1.63, 0.51, 3.82]], "Sn": [[7.83, 10.24, 4.5], [1.64, 4.67, 6.7], [6.16, 1.83, 2.99], [7.14, 6.37, 9.72], [1.04, 9.19, 0.34], [9.48, 7.46, 4.38], [10.16, 6.09, 0.97], [2.81, 4.37, 10.1], [3.88, 4.57, 4.0], [6.89, 7.76, 1.92], [9.25, 5.66, 7.18], [3.59, 9.71, 2.22], [3.64, 1.2, 0.09], [1.13, 9.57, 5.04], [3.15, 9.71, 7.85], [8.78, 2.92, 5.67], [0.29, 3.0, 0.97]], "W": [[8.91, 10.59, 1.12], [9.52, 1.03, 8.85], [5.95, 0.7, 6.64], [4.3, 6.87, 7.32], [1.41, 2.21, 4.27]]}}, "density": {"method": "The volume that VASP's r²SCAN+rVV10 gave after the learned potential's quench.", "known_error": "It was 4% from the measured density (root mean square) in 45 oxide glasses and dense films.", "g_per_cm3": 6.36}, "thermal_conductivity": {"method": "Calculated by the harmonic theory of Allen and Feldman, in r²SCAN+rVV10 without spin, by our plane-wave PAW DFT code. That relaxed the cell's atoms again at its volume, to 0.003 eV/Å, and found its force constants by perturbation theory, at 500 eV and Γ. They were interpolated to 4×4×4 wavevectors, with the long-ranged forces of the Born charges. A mode's diffusivity sums its couplings to the others by the heat flux, and we gave that sum's delta function a Gaussian's standard deviation of 1.1 meV, which is four spacings of the lower half of the modes. The modes have Bose–Einstein statistics, and the structure is frozen at every temperature. Anharmonicity, the long free paths of sound waves, any electrons' heat and a film's interfaces are left out.", "known_error": "It usually reads low, and it failed its check on films. For about 55 bulk oxide glasses at room temperature, it gave a median 0.8 of the measured value, and 0.65 to 1.1 for eight in ten. About a quarter of those were measured as diffusivities, which we multiplied by our own heat capacities. For 19 oxide and nitride films the median was 0.8 too, but that range was 0.5 to 1.6, and it predicted the changes between one laboratory's films no better than assuming none. In–Zn and In–Ga–Zn oxides read 0.45 to 0.75, and no oxide of Hf or Zr could be checked. Other temperatures are nearly unchecked, and the cold values can be much lower still, as Si₃N₄'s was at 100 K.", "cautions": ["Some of these results are doubtful; see the notes after them."], "at_300_k_w_per_m_k": 0.777, "along_x_y_and_z_at_300_k_w_per_m_k": [0.79, 0.853, 0.688], "by_temperature_w_per_m_k": {"100 K": 0.419, "150 K": 0.559, "200 K": 0.657, "250 K": 0.727, "300 K": 0.777, "400 K": 0.841, "500 K": 0.877, "600 K": 0.898}, "notes_on_the_results": {"cautions": ["In this cell, some interpolated modes away from Γ are imaginary, and are left out."]}}, "dielectric_response": {"method": "Perturbation theory in r²SCAN+rVV10 by our DFT code, on a shifted 2×2×2 mesh, with the ions' part from the harmonic modes at Γ. One soft mode can dominate that part in a cell.", "known_error": "These weren't themselves checked against measurements. In 356 oxide cells both constants were a median 2% above those of a method in VASP, whose static constant erred by about 25% against measured oxides. That one was 1.6 to 1.8 times too high for five of nine films with much La or Zr, and only 0.4 to 0.6 of the four highest measured constants, those of Nb₂O₅, SrTa₂O₆, LaLuO₃ and a bismuth borate.", "electronic_dielectric_constant": 4.06, "static_dielectric_constant": 14.1, "mean_born_charges_e": {"Ga": 3.2, "O": -2.07, "Sn": 4.23, "W": 5.75}}, "run_times": ["r²SCAN+rVV10 relaxation, perturbation theory with a field and Allen–Feldman sums in our DFT code (96 atoms): 545 s on 16 vCPUs (AMD EPYC)."]}